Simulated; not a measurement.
{"formula": "BaYAuTe3", "space_group": "Pnma", "property": "electric field gradients and quadrupole couplings", "method": {"name": "r²SCAN+rVV10", "program": "dft", "known_error": "These runs use's own PAW data, which differ from the ground state's."}, "notes": ["The gradients are for atoms at rest. Vzz is the tensor's principal value of largest size. A coupling is the size of eQVzz/h, for the isotope's tabulated quadrupole moment Q (Stone, IAEA, INDC(NDS)-0833, 2021). A site's number counts its element's sites in the structure's order.", "Spin–orbit coupling is left out, which can move the gradients at and beside Au and Te. In our tests it moved some heavy elements' by next to nothing, and Bi's in Bi₂Se₃ by over half.", "The remaining notes are on the crystal's structure and ground state.", "Without spin–orbit coupling, a narrow gap in r²SCAN+rVV10 of a compound of Sb, Te, Hg or Tl can be too wide as well as too narrow.", "With spin–orbit coupling a gap in r²SCAN+rVV10 is usually too narrow, so it needn't be nearer the real one than the gap without."], "caution": "Some of these results are doubtful; see the notes after them.", "values": {"sites": {"Ba": {"Vzz_1e21_V_per_m2": -1.37, "asymmetry": 0.92, "isotope": "137Ba", "quadrupole_coupling_size_MHz": 7.79, "highest_NQR_line_MHz": 4.41}, "Y": {"Vzz_1e21_V_per_m2": 1.92, "asymmetry": 0.69}, "Au": {"Vzz_1e21_V_per_m2": -5.2, "asymmetry": 0.17, "Vzz_axis": "towards a neighbouring Te", "isotope": "197Au", "quadrupole_coupling_size_MHz": 68.7, "highest_NQR_line_MHz": 34.5}, "Te1": {"Vzz_1e21_V_per_m2": 30.8, "asymmetry": 0.11}, "Te2": {"Vzz_1e21_V_per_m2": -18.2, "asymmetry": 0.56}, "Te3": {"Vzz_1e21_V_per_m2": 18.7, "asymmetry": 0.17}}}, "structure": {"cell": {"a": 11.465, "b": 4.448, "c": 14.9}, "sites": [["Ba", "4c", 0.234, 0.25, 0.0078], ["Y", "4c", 0.4791, 0.25, 0.2468], ["Au", "4c", 0.248, 0.25, 0.7155], ["Te", "4c", 0.061, 0.25, 0.604], ["Te", "4c", 0.2324, 0.25, 0.329], ["Te", "4c", 0.4577, 0.25, 0.6156]], "relaxed_in": "r²SCAN+rVV10", "starting_structure": "a calculated one from the Open Quantum Materials Database"}, "ground_state": {"method": "r²SCAN+rVV10", "program": "dft", "energy_above_hull_meV_per_atom": 0, "magnetic_order": "none"}, "notes_on_the_results": {"notes": ["By Löwdin's projections in the DFT code, Au's d orbitals hold 9.76 electrons, and dxy + dx²−y² − (dxz + dyz)/2 − dz² is +0.02, with z along the axis of Vzz. These counts move charge from anions to cations, so they compare only between sites with like neighbours, and to about 0.03 electron. A positive imbalance makes Vzz more positive, but uneven p orbitals, which aren't counted, often outweigh it.", "The gradient at Au is less sure than the known error says. Those of linear gold(I) were 11 to 38% too small, and those of square-planar gold(III) up to 1.9 mm/s off, most of all where the measured one is near zero.", "Where the asymmetry is near 1, Vzz's sign and axis say little.", "The remaining notes are on the crystal's structure and ground state.", "The ground state's band edges weren't searched for again with spin–orbit coupling, so its gap with that may be too wide."]}, "run_times": {"this_property": ["r²SCAN+rVV10 single point with electric field gradients (24 atoms, 60 k-points): 1.9 min on 4 vCPUs (Intel Xeon).", "r²SCAN+rVV10 single point (24 atoms, 60 k-points): 33 s on 16 vCPUs (AMD EPYC).", "Together these used 17 vCPU-minutes."]}}